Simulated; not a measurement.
{"material": "amorphous Al₂O₃ on SiGe", "family": "amorphous oxides melted in DFT on cubic channels", "design": {"channel": "SiGe", "host": "Al", "guest": null, "share": 0.3, "nitrogen": 0}, "what": "band alignment of amorphous Al₂O₃ and SiGe(001), as the mean of 4 stacks", "method": "A stack is periodic, with two abrupt interfaces on SiGe(001), and has no native oxide, interlayer, hydrogen or fixed charge. The insulator has just enough extra anions to take the electrons of the faces' cut bonds. The channel is an unstrained, ordered cell of eight atoms, and not a random alloy. The insulator was first melted and quenched between the faces by the learned potential PET-MAD. It was melted again by Langevin dynamics in r²SCAN (420 eV, Γ point, steps of 3 fs, every mass set to 25 u), for 3.6 ps at 4500 K, and cooled over 8.1 ps. The channel was held as the potential had left it, and its outer three planes were freed below 1100 K. Then r²SCAN relaxed it for up to about eight steps at one k-point, with the channel's inner planes held, and lined up the two sides by the potentials at their atoms. The insulator's edges are medians over 6 cells of the glass alone, which PET-MAD quenched and r²SCAN relaxed. They are from PBE0 with 1/ε∞ of exact exchange, in one snapshot of PET-MAD's zero-point and 300 K vibrations. The channel's edges are HSE06's at r²SCAN's lattice, with the valence edge raised as spin–orbit coupling raises r²SCAN's. The code is our DFT code, but for the channel's lattice and spin–orbit shift and the glass's ε∞, which are VASP's. The optical permittivity is from r²SCAN in VASP.", "check_against_measurements": {"summary": "This method failed its check, on eight pairs whose measured values were already known, all by internal photoemission in one group. The insulator's conduction edge over the channel's valence edge was 0.46 eV off about its mean miss (root mean square), where 0.35 was asked. The same stacks gave about 0.6 without the DFT melt, and one value for every pair would give 0.22. The edge lay 0.4 eV too low on silicon, on average, with ZrO₂'s 0.9 eV too low, and 0.4 eV too high on Ge and GaAs. Barriers for holes weren't scored. The channel's gap, which the barrier for electrons subtracts, is unchecked, as are the density, the permittivity and the bonds.", "properties": {}}, "caveats": ["The channel's faces keep much of the shape that the potential gave them. In trials, about three quarters of silicon's bonds to the insulator outlasted the DFT melt, and a third of Ge's and GaAs's. A silica-rich glass may melt only in part, as half or more of a silica layer's bonds outlasted it too.", "A stack has a gap if r²SCAN gives it over 0.3 eV at its one k-point. The others are averaged in, and the mean is unsound if they are the majority.", "By our own rule, a cell is partly crystallised if its cations' strongest Bragg peak is over half a perfect crystal's. Glassy ones have 0.15 to 0.4 of it, and some lie between.", "The hybrid's gaps of these glasses can miss those of real films by about 2 eV either way. Silica's is 9.9 eV against a measured 8.9 (Afanas'ev and Stesmans, 2000)."], "percent_of_stacks_with_a_gap": 50.0, "channel_gap_ev": 0.881, "values": {"electron_barrier_ev": 2.037, "hole_barrier_ev": 4.332, "insulator_gap_ev": 7.25}, "standard_errors_of_sampling": {"electron_barrier_ev": 0.289, "hole_barrier_ev": 0.301, "insulator_gap_ev": 0.106}, "standard_deviation_between_stacks_ev": 0.576, "with_the_glass_edges_from": {"r2scan": {"electron_barrier_ev": 1.175, "hole_barrier_ev": 2.183}, "hse06": {"electron_barrier_ev": 1.39, "hole_barrier_ev": 3.046}, "dielectric_dependent_pbe0_at_rest": {"electron_barrier_ev": 2.133, "hole_barrier_ev": 4.34}}, "partly_crystallised_but_counted_with_the_rest": {"stacks": "0 of 4", "cells_of_the_glass": "0 of 6"}, "without_the_dft_melt": {"electron_barrier_ev": 2.462, "hole_barrier_ev": 3.907}, "definitions": "The barrier for holes is the channel's valence edge less the insulator's, and that for electrons is the insulator's conduction edge less the channel's. By our own rule, the glass's valence edge passes over one filled level for every 20 anions, which in oxides usually puts it 0.2 to 0.7 eV under the highest, and with nitrogen can put it further. Its conduction edge passes over up to as many empty levels that are spread over fewer than ten atoms.", "run_times": ["r²SCAN and HSE06 on the channel's crystal in our DFT code (8 atoms): 40 s on 16 vCPUs (AMD EPYC).", "melt, quench and vibrations of the glass with PET-MAD, 6 runs (125 atoms): 1,840 to 2,189 s each on 4 vCPUs (Intel Xeon).", "r²SCAN relaxation of the glass in our DFT code, 6 runs (125 atoms): 111 to 282 s each on 16 vCPUs (AMD EPYC, Intel Xeon).", "levels of the glass in our DFT code, once with HSE06 and twice with dielectric-dependent PBE0, 6 runs (125 atoms): 141 to 354 s each on 16 vCPUs (AMD EPYC, Intel Xeon).", "melt and quench of the insulator on the channel with PET-MAD, 4 runs (249 atoms): 614 to 1,401 s each on 16 vCPUs (AMD EPYC, Intel Xeon).", "r²SCAN dynamics of the stack in our DFT code, 156 runs (249 atoms): 483 to 3,133 s each on 16 vCPUs (AMD EPYC, Intel Xeon).", "r²SCAN relaxation of the stack in our DFT code, 8 runs (249 atoms): 119 to 516 s each on 16 vCPUs (AMD EPYC, Intel Xeon)."]}